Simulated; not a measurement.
{"formula": "Li2HPO3·H2O", "space_group": "P2_1/c", "property": "spin–orbit splittings at the band edges", "method": {"name": "r²SCAN with spin–orbit coupling", "program": "dft", "known_error": "In our tests on 11 semiconductors with no atom heavier than tellurium, r²SCAN's split-off energies were typically 5% under the measured ones (in Carrier and Wei, arXiv:cond-mat/0403409), while its gaps are usually too narrow, and its spin splittings have had only one test against measurement (Sakano et al., arXiv:1205.3005)."}, "notes": ["The bands, and so the gap, were made self-consistent with spin–orbit coupling, with no atom moved.", "The crystal has an inversion, which with time reversal keeps every level twofold, so no band's spins are split.", "The remaining notes are on the crystal's structure and ground state.", "The gap in r²SCAN+rVV10 is typically 20 to 30% too narrow, by our tests."], "structure": {"cell": {"a": 4.985, "b": 8.975, "c": 16.646, "beta": 93.41}, "sites": [["Li", "4e", 0.1771, 0.1478, 0.0468], ["Li", "4e", 0.1887, 0.6796, 0.6114], ["Li", "4e", 0.3047, 0.6686, 0.9461], ["Li", "4e", 0.3069, 0.1569, 0.4399], ["H", "4e", 0.0755, 0.7358, 0.2511], ["H", "4e", 0.2271, 0.0111, 0.8078], ["H", "4e", 0.2271, 0.0632, 0.288], ["H", "4e", 0.3062, 0.0225, 0.6818], ["H", "4e", 0.2884, 0.0802, 0.1984], ["H", "4e", 0.3886, 0.7341, 0.2426], ["P", "4e", 0.2002, 0.0113, 0.602], ["P", "4e", 0.3023, 0.0019, 0.8905], ["O", "4e", 0.1054, 0.5066, 0.8952], ["O", "4e", 0.18, 0.6394, 0.4222], ["O", "4e", 0.185, 0.1425, 0.9276], ["O", "4e", 0.2238, 0.7112, 0.7281], ["O", "4e", 0.2623, 0.1378, 0.2473], ["O", "4e", 0.3021, 0.1481, 0.5581], ["O", "4e", 0.3106, 0.6331, 0.0671], ["O", "4e", 0.3907, 0.0002, 0.1028]], "relaxed_in": "r²SCAN+rVV10", "starting_structure": "a calculated one from the Materials Project"}, "values": {"r²SCAN_gap_without_the_coupling_eV": 6.91, "r²SCAN_gap_with_the_coupling_eV": 6.91, "valence_top_at": "Γ", "conduction_bottom_at": "Γ", "valence_spin_splitting_meV": 0, "valence_spin_splitting_coefficient_α_eV_Å": 0, "conduction_spin_splitting_meV": 0, "conduction_spin_splitting_coefficient_α_eV_Å": 0}, "ground_state": {"method": "r²SCAN+rVV10", "program": "dft", "energy_above_hull_meV_per_atom": 18, "magnetic_order": "none"}, "notes_on_the_results": {"notes": ["Without the coupling, neither edge is a threefold level that lies clear of the other bands, so no split-off energy is given."]}, "run_times": {"this_property": ["r²SCAN single point, 2 runs (80 atoms): 9 s (16 k-points) and 26 s (60 k-points) on 16 vCPUs (AMD EPYC).", "r²SCAN single point with band energies, 2 runs (80 atoms, 16 k-points): 11 s (bands at 5 k-points) and 33 s (bands at 44 k-points) on 16 vCPUs (AMD EPYC).", "r²SCAN+SOC single point with band energies (80 atoms, 16 k-points, with a search for the band edges over many further k-points): 39 s on 16 vCPUs (AMD EPYC).", "Together these used 31 vCPU-minutes."]}}